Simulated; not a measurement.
{"series": "Ions by the loss of Me from SiMe₄₋ₙClₙ, in the gas", "what_changes": "the number of Me ligands that Cl replaces, n", "about": "These values are gathered from the members' own records, and the series may have further members that aren't given here. A pair of members is compared in the methods that have both. The methods disagree on it if two put it in opposite orders, each by more than any stated margin, and it's otherwise too close to tell if one is within that margin. Signs are counted likewise. A percentage is null where the mean size is within the margin. Agreement between methods doesn't show that they're right.", "quantities": [{"quantity": "the threshold at 0 K of dissociative attachment, with the electron on what is lost, in eV", "methods_and_checks": ["A threshold is the least energy that an electron has to bring for the parts at rest, with no barrier or resonance calculated, and a negative one means that the step gives out energy. Single points in PySCF, in a triple-zeta basis with diffuse functions (quadruple zeta for CCSD(T)), on ωB97X-D3(BJ) structures, with a shared spin–orbit shift and, unless the value is vertical, zero-point energy. A member may never have been made. Each ion has the lowest form that any start reached. Other isomers weren't searched for, and may lie lower. Thresholds of attachment aren't checked against measurements."], "members": [{"member": "e⁻ + SiMe4 → SiMe3 + CH3⁻", "ωB97M-V": 3.97, "PBE0-D3(BJ)": 3.86, "r²SCAN-D4": 3.75, "B2GP-PLYP-D3(BJ)": 3.9, "CCSD(T)": 3.88}, {"member": "e⁻ + SiMe3Cl → SiMe2Cl + CH3⁻", "ωB97M-V": 3.98, "PBE0-D3(BJ)": 3.88, "r²SCAN-D4": 3.77, "B2GP-PLYP-D3(BJ)": 3.91, "CCSD(T)": 3.91}, {"member": "e⁻ + SiMe2Cl2 → SiMeCl2 + CH3⁻", "ωB97M-V": 4.01, "PBE0-D3(BJ)": 3.91, "r²SCAN-D4": 3.78, "B2GP-PLYP-D3(BJ)": 3.95, "CCSD(T)": 3.94}, {"member": "e⁻ + SiMeCl3 → SiCl3 + CH3⁻", "ωB97M-V": 4.03, "PBE0-D3(BJ)": 3.94, "r²SCAN-D4": 3.8, "B2GP-PLYP-D3(BJ)": 3.97, "CCSD(T)": 3.97}], "agreement": {"margin": 0.05, "all methods": {"on_each_member's_sign": {"agree": 4, "disagree": 0}, "on_each_pair's_order": {"agree": 0, "disagree": 0, "too_close_to_tell": 6}}, "PBE0-D3(BJ) against ωB97M-V": {"on_each_member's_sign": {"agree": 4, "disagree": 0}, "on_each_pair's_order": {"agree": 1, "disagree": 0, "too_close_to_tell": 5}, "mean_difference": -0.1, "mean_absolute_difference_as_percent_of_the_mean_size": 2.5, "mean_absolute_difference_in_changes_between_members_as_percent_of_their_mean_size": null}, "r²SCAN-D4 against ωB97M-V": {"on_each_member's_sign": {"agree": 4, "disagree": 0}, "on_each_pair's_order": {"agree": 0, "disagree": 0, "too_close_to_tell": 6}, "mean_difference": -0.223, "mean_absolute_difference_as_percent_of_the_mean_size": 5.6, "mean_absolute_difference_in_changes_between_members_as_percent_of_their_mean_size": null}, "B2GP-PLYP-D3(BJ) against ωB97M-V": {"on_each_member's_sign": {"agree": 4, "disagree": 0}, "on_each_pair's_order": {"agree": 1, "disagree": 0, "too_close_to_tell": 5}, "mean_difference": -0.065, "mean_absolute_difference_as_percent_of_the_mean_size": 1.6, "mean_absolute_difference_in_changes_between_members_as_percent_of_their_mean_size": null}, "CCSD(T) against ωB97M-V": {"on_each_member's_sign": {"agree": 4, "disagree": 0}, "on_each_pair's_order": {"agree": 1, "disagree": 0, "too_close_to_tell": 5}, "mean_difference": -0.0725, "mean_absolute_difference_as_percent_of_the_mean_size": 1.8, "mean_absolute_difference_in_changes_between_members_as_percent_of_their_mean_size": null}}}, {"quantity": "the threshold at 0 K of dissociative ionisation, in eV", "methods_and_checks": ["A threshold is the least energy that an electron has to bring for the parts at rest, with no barrier or resonance calculated, and a negative one means that the step gives out energy. Single points in PySCF, in a triple-zeta basis with diffuse functions (quadruple zeta for CCSD(T)), on ωB97X-D3(BJ) structures, with a shared spin–orbit shift and, unless the value is vertical, zero-point energy. A member may never have been made. Each ion has the lowest form that any start reached. Other isomers weren't searched for, and may lie lower. The check that follows covers only the members that are marked as within it. On 16 measured thresholds of dissociative ionisation (of halomethanes, three hydrides and three carbonyls), ωB97M-V is off by a mean of 0.25 eV (2.1%), which passes the limit of 3% that was set beforehand, as do its trends."], "members": [{"member": "e⁻ + SiMe4 → SiMe3⁺ + CH3 + 2 e⁻", "ωB97M-V": 10.07, "PBE0-D3(BJ)": 10.03, "r²SCAN-D4": 9.92, "B2GP-PLYP-D3(BJ)": 10.01, "CCSD(T)": 10.19}, {"member": "e⁻ + SiMe3Cl → SiMe2Cl⁺ + CH3 + 2 e⁻", "ωB97M-V": 10.6, "PBE0-D3(BJ)": 10.57, "r²SCAN-D4": 10.44, "B2GP-PLYP-D3(BJ)": 10.54, "CCSD(T)": 10.7}, {"member": "e⁻ + SiMe2Cl2 → SiMeCl2⁺ + CH3 + 2 e⁻", "ωB97M-V": 11.19, "PBE0-D3(BJ)": 11.16, "r²SCAN-D4": 11.01, "B2GP-PLYP-D3(BJ)": 11.13, "CCSD(T)": 11.25}, {"member": "e⁻ + SiMeCl3 → SiCl3⁺ + CH3 + 2 e⁻", "ωB97M-V": 11.83, "PBE0-D3(BJ)": 11.81, "r²SCAN-D4": 11.65, "B2GP-PLYP-D3(BJ)": 11.76, "CCSD(T)": 11.85}], "agreement": {"margin": 0.05, "all methods": {"on_each_member's_sign": {"agree": 4, "disagree": 0}, "on_each_pair's_order": {"agree": 6, "disagree": 0}}, "PBE0-D3(BJ) against ωB97M-V": {"on_each_member's_sign": {"agree": 4, "disagree": 0}, "on_each_pair's_order": {"agree": 6, "disagree": 0}, "mean_difference": -0.03, "mean_absolute_difference_as_percent_of_the_mean_size": 0.3, "mean_absolute_difference_in_changes_between_members_as_percent_of_their_mean_size": 1.0}, "r²SCAN-D4 against ωB97M-V": {"on_each_member's_sign": {"agree": 4, "disagree": 0}, "on_each_pair's_order": {"agree": 6, "disagree": 0}, "mean_difference": -0.167, "mean_absolute_difference_as_percent_of_the_mean_size": 1.5, "mean_absolute_difference_in_changes_between_members_as_percent_of_their_mean_size": 1.9}, "B2GP-PLYP-D3(BJ) against ωB97M-V": {"on_each_member's_sign": {"agree": 4, "disagree": 0}, "on_each_pair's_order": {"agree": 6, "disagree": 0}, "mean_difference": -0.0625, "mean_absolute_difference_as_percent_of_the_mean_size": 0.6, "mean_absolute_difference_in_changes_between_members_as_percent_of_their_mean_size": 0.5}, "CCSD(T) against ωB97M-V": {"on_each_member's_sign": {"agree": 4, "disagree": 0}, "on_each_pair's_order": {"agree": 6, "disagree": 0}, "mean_difference": 0.075, "mean_absolute_difference_as_percent_of_the_mean_size": 0.7, "mean_absolute_difference_in_changes_between_members_as_percent_of_their_mean_size": 5.8}}}, {"quantity": "the threshold at 0 K of dissociative attachment, with the electron on what remains, in eV", "methods_and_checks": ["A threshold is the least energy that an electron has to bring for the parts at rest, with no barrier or resonance calculated, and a negative one means that the step gives out energy. Single points in PySCF, in a triple-zeta basis with diffuse functions (quadruple zeta for CCSD(T)), on ωB97X-D3(BJ) structures, with a shared spin–orbit shift and, unless the value is vertical, zero-point energy. A member may never have been made. Each ion has the lowest form that any start reached. Other isomers weren't searched for, and may lie lower. Thresholds of attachment aren't checked against measurements."], "members": [{"member": "e⁻ + SiMe4 → SiMe3⁻ + CH3", "ωB97M-V": 3.1, "PBE0-D3(BJ)": 3.07, "r²SCAN-D4": 2.94, "B2GP-PLYP-D3(BJ)": 3.08, "CCSD(T)": 3.02}, {"member": "e⁻ + SiMe3Cl → SiMe2Cl⁻ + CH3", "ωB97M-V": 2.44, "PBE0-D3(BJ)": 2.44, "r²SCAN-D4": 2.33, "B2GP-PLYP-D3(BJ)": 2.43, "CCSD(T)": 2.4}, {"member": "e⁻ + SiMe2Cl2 → SiMeCl2⁻ + CH3", "ωB97M-V": 1.77, "PBE0-D3(BJ)": 1.78, "r²SCAN-D4": 1.69, "B2GP-PLYP-D3(BJ)": 1.78, "CCSD(T)": 1.77}, {"member": "e⁻ + SiMeCl3 → SiCl3⁻ + CH3", "ωB97M-V": 1.05, "PBE0-D3(BJ)": 1.07, "r²SCAN-D4": 0.98, "B2GP-PLYP-D3(BJ)": 1.08, "CCSD(T)": 1.11}], "agreement": {"margin": 0.05, "all methods": {"on_each_member's_sign": {"agree": 4, "disagree": 0}, "on_each_pair's_order": {"agree": 6, "disagree": 0}}, "PBE0-D3(BJ) against ωB97M-V": {"on_each_member's_sign": {"agree": 4, "disagree": 0}, "on_each_pair's_order": {"agree": 6, "disagree": 0}, "mean_difference": 0.0, "mean_absolute_difference_as_percent_of_the_mean_size": 0.7, "mean_absolute_difference_in_changes_between_members_as_percent_of_their_mean_size": 2.3}, "r²SCAN-D4 against ωB97M-V": {"on_each_member's_sign": {"agree": 4, "disagree": 0}, "on_each_pair's_order": {"agree": 6, "disagree": 0}, "mean_difference": -0.105, "mean_absolute_difference_as_percent_of_the_mean_size": 5.0, "mean_absolute_difference_in_changes_between_members_as_percent_of_their_mean_size": 4.4}, "B2GP-PLYP-D3(BJ) against ωB97M-V": {"on_each_member's_sign": {"agree": 4, "disagree": 0}, "on_each_pair's_order": {"agree": 6, "disagree": 0}, "mean_difference": 0.0025, "mean_absolute_difference_as_percent_of_the_mean_size": 0.8, "mean_absolute_difference_in_changes_between_members_as_percent_of_their_mean_size": 2.5}, "CCSD(T) against ωB97M-V": {"on_each_member's_sign": {"agree": 4, "disagree": 0}, "on_each_pair's_order": {"agree": 6, "disagree": 0}, "mean_difference": -0.015, "mean_absolute_difference_as_percent_of_the_mean_size": 2.2, "mean_absolute_difference_in_changes_between_members_as_percent_of_their_mean_size": 6.7}}}]}